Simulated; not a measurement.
{"formula": "KNa2P3O9", "space_group": "P-1", "property": "point defect", "of": {"defect": "Tb on Na's site", "site": ["Na", "2i", 0.2274, 0.9273, 0.8294]}, "method": {"name": "r²SCAN supercell at one k-point, searched from several starting structures in PBEsol, corrected for its size, and set against HSE06's band edges, with the 4f electrons of Tb held in the core, as many as Tb³⁺ has", "program": "VASP 6.6.1, with our DFT code for the band edges and the permittivity, and pydefect 0.10.1 for the correction", "known_error": "This sort of defect wasn't checked systematically, but donors' levels deeper than 0.1 eV were 0.4 eV from measured ones on average, and anion vacancies' 0.6 eV; any level at which the 4f shell of Tb gains or loses an electron is missing, and so is any charge that needs one; formation energies were 0.5 eV off for Schottky and Frenkel pairs, nearly all in halides, and a like calculation of neutral oxygen vacancies was 0.8 eV off."}, "notes": ["Charges from +2 to 0 were calculated, in a supercell of 90 atoms whose images lie 10.8 Å apart. There, at one mean-value k-point, away from Γ, VASP relaxed eleven defect structures with PBEsol, and then, with r²SCAN, the best at each charge that the defect held. A relaxation stops, often at its first step in the second functional, once it is predicted to gain under 4 meV more in the first or 8 meV in the second, and that gain is counted. One that runs out of steps may have up to 50 meV left. The size correction (after Kumagai and Oba) uses a static permittivity of 5.4 to 6.7 by axis. Of two sites it is on the one that is lowest at a charge of +2, by 0.32 eV in PBEsol. Its other charges were started only there, and on another site its levels may differ.", "The 4f electrons of Tb are held in the core, so any band edge, level or trapping that they would bring is left out.", "The remaining notes are on the crystal's structure and ground state.", "The gap in r²SCAN is typically 20 to 30% too narrow, by our tests."], "caution": "Some of these results are doubtful; see the notes after them.", "values": {"host_band_gap_eV": 7.16, "stable_charges": [2, 1], "further_charges_may_be_stable": true, "transition_levels": [{"charges": "+2/+1", "above_valence_band_eV": null, "below_conduction_band_eV": null}], "formation_energy_with_fermi_level_at_valence_band_top_eV": {"+2": -5.75, "+1": null}, "formation_energy_with_fermi_level_in_mid_gap_eV": 1.41, "growth_for_these_energies": {"favours_the_defect": "most", "chemical_potentials_from_elements_at_0_K_eV": {"Tb": -6.66, "Na": -2.12}, "in_equilibrium_with": ["elemental P", "solid NaPO₃ from the Materials Project", "solid KNaP₂O₆ (structure by analogy)", "solid TbPO₄ from the Materials Project", "solid K₂Na₃P₃O₁₀ from the Materials Project"]}, "unpaired_electrons_outside_4f_shells": {"+2": 0, "+1": 1}}, "structure": {"cell": {"a": 6.728, "b": 6.878, "c": 9.449, "alpha": 86.91, "beta": 70.04, "gamma": 75.55}, "sites": [["K", "2i", 0.1588, 0.4648, 0.1628], ["Na", "2i", 0.2274, 0.9273, 0.8294], ["Na", "2i", 0.2851, 0.2166, 0.4869], ["P", "2i", 0.237, 0.7448, 0.4763], ["P", "2i", 0.2931, 0.9547, 0.1942], ["P", "2i", 0.3746, 0.3877, 0.7811], ["O", "2i", 0.0623, 0.6496, 0.5671], ["O", "2i", 0.1492, 0.8723, 0.3503], ["O", "2i", 0.1576, 0.0042, 0.0963], ["O", "2i", 0.248, 0.2659, 0.7386], ["O", "2i", 0.2583, 0.5785, 0.8697], ["O", "2i", 0.3326, 0.867, 0.548], ["O", "2i", 0.3943, 0.1067, 0.2294], ["O", "2i", 0.4317, 0.5682, 0.3662], ["O", "2i", 0.479, 0.7483, 0.1264]], "relaxed_in": "r²SCAN", "starting_structure": "a measured one from the Crystallography Open Database"}, "ground_state": {"method": "r²SCAN", "program": "our DFT code", "energy_above_hull_meV_per_atom": 1, "magnetic_order": "none"}, "notes_on_the_results": {"notes": ["Aligned by the mean electrostatic potential, HSE06's valence-band top lies 0.84 eV below r²SCAN's, and its conduction-band bottom 0.29 eV above r²SCAN's, whose gap is 6.02 eV with the supercell's settings. Unless it is said below, a deep level stays put while those edges move, so its depth changes by that edge's shift.", "It isn't known whether the defect can turn negative.", "At a charge of +2, it has 6 O at 2.25 to 2.32 Å, where Na had 6 O at 2.36 to 2.54 Å. At a charge of +1 the defect has the localised electron. 32% of its orbital is on one P, with 58% in all on four O nearby. The P's 4 bonds to O, of 1.47 to 1.63 Å, lengthen by between 0.03 and 0.76 Å. The P moves 0.28 Å relative to those neighbours.", "The competing phases have Tb only as trivalent, so a real phase with another valence could raise the defect's least cost. These energies put the crystal 1 meV per atom above its competing phases of other formulas, which is within the functional's error, so it is taken as level with them, which narrows the chemical potentials' range or fixes them.", "The following capture's numbers are only for information, and aren't settled, since the energy of one of its two charges isn't. At a charge of +1 the defect can capture a hole from the valence-band top, which frees 3.93 eV. The atoms then move, by 8.1 amu^½ Å in mass-weighted distance, and give 3.77 eV to phonons, so the emission peaks at 0.17 eV. Of that relaxation, 0.37 eV is the correction for the cell's size, mostly for the ions' polarisation beyond it. The motion and its forces are only those within the cell. By the forces that set off that motion, the phonons' mean energy is 43 meV, and so the Huang–Rhys factor is 87. That makes the band 0.95 eV wide at half its height in the cold, and 1.15 eV at 300 K. The two states' parabolas cross 0.00 eV up, which is the classical barrier to capture without light. Any error in HSE06's gap passes into these energies.", "At a charge of +1 the electron is loosely trapped. In our tests such ones came out up to 1.1 eV deeper than in HSE06, so that charge's energy and levels aren't settled. Whether a charge more negative than +1 is stable isn't known, since that turns on an energy that this method can't give.", "These numbers aren't settled, and are only for information. With the Fermi level at the valence-band top, the formation energy came out at −1.81 eV at a charge of +1 and 5.14 eV or less at 0. A bound isn't a run's energy, but that of the next charge with a weakly bound carrier added. A localised carrier's energy is from an orbital of the distorted cell without it, and moves with its band edge from r²SCAN to HSE06. Counted from the valence-band top, the runs put the level (+2/+1) at 3.93 eV.", "O₂ is taken as no richer than at 1000 K and 1 bar, and all else is at 0 K. With the Fermi level less than 2.87 eV above the valence-band top its energy is below zero, so it would form until it had pushed the Fermi level back.", "Only the nearest neighbours are listed, so longer bonds may be left out. HSE06 often makes so wide a gap too narrow, by a few tenths of an eV or, in the widest, by over 2 eV, so levels may lie further from one edge or both than is given, and one just inside the true gap may be missed. The edges' error also passes into the formation energies of charged states, and of those with a shallow or localised carrier."]}, "run_times": {"this_property": ["Our DFT code, r²SCAN single point (30 atoms, 24 k-points): 23 s on 4 vCPUs (AMD EPYC).", "Our DFT code, HSE06 single point with band energies (30 atoms, 18 k-points, bands at 3 k-points): 2.1 min on 16 vCPUs (AMD EPYC).", "Our DFT code, r²SCAN single point with band energies (30 atoms, 60 k-points, bands at 4 k-points): 13 s on 16 vCPUs (AMD EPYC).", "Our DFT code, r²SCAN DFPT Γ-point phonons, permittivity and Born charges with their ground state (30 atoms, 24 k-points, further k-points of its own for the field's response): 87 s on 16 vCPUs (AMD EPYC).", "pydefect, finite-size charge corrections, 15 runs: 2 to 4 s each on 4 vCPUs, summing to 38 s.", "Its runs, timed or not, include those on the perfect crystal, and any on an element, but not those behind its hull of competing phases."]}}